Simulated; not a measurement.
{"formula": "Ba2PdAu4Ga3", "space_group": "P-4m2", "property": "relaxed structure and formation energy", "method": {"name": "r²SCAN", "program": "dft", "known_error": "On alloys and other crystals with few anions or none in our tests, it missed measured formation enthalpies by 0.05 eV per atom and volumes by 1.5% on average. Its competing phases and elements may have used any of our builds. Put on one zero, their energies agreed within 0.13 meV per atom in nine of ten, but about one magnetic run in fifty ended in another state."}, "notes": ["A learned potential took the relaxation's first steps, and DFT finished it. No distortion of lower symmetry was looked for, except any that an order of spins or orbitals brings, so the crystal may be unstable against one.", "The values with spin–orbit coupling rest on a further run, with no atom moved. All the others leave it out.", "The hull is built from a list of measured and predicted phases of these elements, in the same method. Most of those were relaxed by a learned potential and then loosely by DFT, which in a few left the potential's cell as it was.", "In our tests the cohesive energies of 22 transition metals missed by 0.4 eV per atom on average, and a compound carries its elements' errors in proportion.", "The states at the Fermi level are averaged over about 0.1 eV.", "A label such as Au1 counts that element's sites, in the structure's order.", "The formation energy is relative to bcc Ba, fcc Pd (ferromagnetic in r²SCAN, unlike the real metal; the moments lower that metal by about 10 meV per Pd atom), fcc Au and α-Ga.", "Our list of phases has no other structure of this formula, so none was compared."], "structure": {"cell": {"a": 4.604, "c": 10.741}, "sites": [["Ba", "2g", 0, 0.5, 0.2425], ["Pd", "1a", 0, 0, 0], ["Au", "1c", 0.5, 0.5, 0.5], ["Au", "1d", 0, 0, 0.5], ["Au", "2g", 0, 0.5, 0.8623], ["Ga", "1b", 0.5, 0.5, 0], ["Ga", "2g", 0, 0.5, 0.6186]], "relaxed_in": "r²SCAN", "before_relaxation": {"source": "a calculated one from the Alexandria database", "space_group": "P-4m2", "cell": {"a": 4.661, "c": 10.827}, "sites": [["Ba", "2g", 0, 0.5, 0.2425], ["Pd", "1a", 0, 0, 0], ["Au", "1c", 0.5, 0.5, 0.5], ["Au", "1d", 0, 0, 0.5], ["Au", "2g", 0, 0.5, 0.8621], ["Ga", "1b", 0.5, 0.5, 0], ["Ga", "2g", 0, 0.5, 0.6183]]}}, "values": {"formation_energy_eV_per_atom": -0.593, "energy_above_hull_meV_per_atom": 96, "cohesive_energy_eV_per_atom": 3.63, "band_gap_eV": 0.0, "states_at_fermi_level_per_eV_per_atom": 0.43, "unenhanced_sommerfeld_coefficient_mJ_per_K2_per_mol_of_atoms": 1.02, "density_g_per_cm3": 10.05, "volume_Å3_per_atom": 22.76, "magnetic_order": "none", "formation_energy_with_spin_orbit_eV_per_atom": -0.602, "band_gap_with_spin_orbit_eV": 0.0, "states_at_fermi_level_with_spin_orbit_per_eV_per_atom": 0.44, "dimensions_of_bonding": 3, "is_polar": false, "nearest_neighbours_Å": {"Au–Ga": 2.62, "Pd–Au": 2.74, "Ba–Au": 3.44}, "neighbours": {"Ba": "8 Au (4 at 3.44 and 4 at 3.60 Å), 2 Pd at 3.48 Å and 6 Ga (2 at 3.48 and 4 at 3.58 Å)", "Pd": "4 Au at 2.74 Å, 4 Ga at 3.26 Å and 4 Ba at 3.48 Å [distorted cuboctahedron]", "Au1 and Au2": "4 Ga at 2.63 Å, 4 Au at 3.26 Å and 4 Ba at 3.60 Å", "Au3": "3 Ga (1 at 2.62 and 2 at 2.74 Å), 2 Pd at 2.74 Å and 4 Ba at 3.44 Å", "Ga1": "4 Au at 2.74 Å, 4 Pd at 3.26 Å and 4 Ba at 3.48 Å [distorted cuboctahedron]", "Ga2": "5 Au (1 at 2.62 and 4 at 2.63 Å) and 4 Ba at 3.58 Å"}, "lowest_mixture_of_other_formulas": [{"formula": "BaAu2Ga2", "space_group": "P4/nmm", "share_of_atoms": 0.5, "formation_energy_eV_per_atom": -0.625, "structure_is_by_analogy": true}, {"formula": "BaAu2", "space_group": "P6/mmm", "share_of_atoms": 0.3, "formation_energy_eV_per_atom": -0.816, "structure_is_from": "the Materials Project"}, {"formula": "PdGa", "space_group": "P2_13", "share_of_atoms": 0.2, "formation_energy_eV_per_atom": -0.656, "structure_is_from": "the Materials Project"}], "energy_above_that_mixture_meV_per_atom": 96}, "notes_on_the_results": {"notes": ["No lower state came from starting with parallel spins."]}, "run_times": {"relaxation_and_ground_state": ["The learned potential PET-MAD, first guess at the structure, which DFT may not use (10 atoms): 12 s on 4 vCPUs (AMD EPYC).", "r²SCAN single point, 5 runs (10 atoms): from 14 s (144 k-points, light settings) to 49 s (144 k-points, spin-polarised, light settings) on 4 vCPUs (Intel Xeon), summing to 2.8 min.", "r²SCAN relaxation, 2 runs (10 atoms): 24 s (192 k-points, 4 steps) and 34 s (384 k-points, 7 steps) on 16 vCPUs (Intel Xeon).", "r²SCAN single point with band energies (10 atoms, 196 k-points, bands at 121 k-points): 13 s on 16 vCPUs (AMD EPYC).", "r²SCAN single point with density of states (10 atoms, 147 k-points, 1,176-point k-mesh for the density of states): 24 s on 16 vCPUs (Intel Xeon).", "r²SCAN+SOC single point with density of states (10 atoms, 147 k-points, 1,176-point k-mesh for the density of states): 86 s on 16 vCPUs (Intel Xeon).", "Together these used 60 vCPU-minutes."]}}